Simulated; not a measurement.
{"formula": "CaLaNi2", "space_group": "Amm2", "property": "relaxed structure and formation energy", "method": {"name": "r²SCAN", "program": "dft", "known_error": "On alloys and other crystals with few anions or none in our tests, it missed measured formation enthalpies by 0.05 eV per atom and volumes by 1.5% on average. Its competing phases and elements may have used any of our builds. Put on one zero, their energies agreed within 0.13 meV per atom in nine of ten, but about one magnetic run in fifty ended in another state."}, "notes": ["A learned potential took the relaxation's first steps, and DFT finished it. No distortion of lower symmetry was looked for, except any that an order of spins or orbitals brings, so the crystal may be unstable against one.", "The hull is built from a list of measured and predicted phases of these elements, in the same method. Most of those were relaxed by a learned potential and then loosely by DFT, which in a few left the potential's cell as it was.", "In our tests the cohesive energies of 22 transition metals missed by 0.4 eV per atom on average, and a compound carries its elements' errors in proportion.", "The states at the Fermi level are averaged over about 0.1 eV.", "A label such as Ni1 counts that element's sites, in the structure's order.", "The formation energy is relative to fcc Ca, double hcp La and ferromagnetic fcc Ni.", "Our list of phases has no other structure of this formula, so none was compared."], "values": {"formation_energy_eV_per_atom": -0.167, "energy_above_hull_meV_per_atom": 40, "cohesive_energy_eV_per_atom": 4.0, "band_gap_eV": 0.0, "states_at_fermi_level_per_eV_per_atom": 0.71, "unenhanced_sommerfeld_coefficient_mJ_per_K2_per_mol_of_atoms": 1.68, "density_g_per_cm3": 5.51, "volume_Å3_per_atom": 22.32, "magnetic_order": "none", "dimensions_of_bonding": 3, "is_polar": true, "nearest_neighbours_Å": {"Ni–Ni": 2.42, "La–Ni": 2.89, "Ca–Ni": 2.97}, "neighbours": {"Ca": "7 Ni (2 at 2.97, 4 at 3.02 and 1 at 3.21 Å) and 6 La (2 at 3.64 and 4 at 3.75 Å)", "La": "7 Ni (2 at 2.89, 4 at 2.99 and 1 at 3.33 Å), 6 Ca (2 at 3.64 and 4 at 3.75 Å) and 4 La (2 at 4.01 and 2 at 4.12 Å)", "Ni1": "2 Ni at 2.42 Å (117° apart), 3 Ca (2 at 2.97 and 1 at 3.21 Å) and 4 La at 2.99 Å", "Ni2": "2 Ni at 2.42 Å (117° apart), 3 La (2 at 2.89 and 1 at 3.33 Å) and 4 Ca at 3.02 Å"}, "lowest_mixture_of_other_formulas": [{"formula": "La7Ni16", "space_group": "I-42m", "share_of_atoms": 0.639, "formation_energy_eV_per_atom": -0.278, "structure_is_from": "the Materials Project"}, {"formula": "Ca", "share_of_atoms": 0.25}, {"formula": "LaNi", "space_group": "Cmcm", "share_of_atoms": 0.111, "formation_energy_eV_per_atom": -0.264, "structure_is_from": "the Materials Project"}], "energy_above_that_mixture_meV_per_atom": 40}, "structure": {"cell": {"a": 4.117, "b": 4.014, "c": 10.804}, "sites": [["Ca", "2a", 0, 0, 0], ["La", "2b", 0.5, 0, 0.2775], ["Ni", "2a", 0, 0, 0.7031], ["Ni", "2b", 0.5, 0, 0.5854]], "relaxed_in": "r²SCAN", "before_relaxation": {"source": "a calculated one, made by putting other elements into a structure from the Materials Project or the Crystallography Open Database and relaxing it with the learned potential PET-OMat", "space_group": "Amm2", "cell": {"a": 4.17, "b": 4.022, "c": 10.673}, "sites": [["Ca", "2a", 0, 0, 0], ["La", "2b", 0.5, 0, 0.2797], ["Ni", "2a", 0, 0, 0.7054], ["Ni", "2b", 0.5, 0, 0.5824]]}}, "notes_on_the_results": {"notes": ["The relaxed crystal is itself among the listed phases, one from Alexandria.", "No lower state came from starting with parallel or opposed spins."]}, "run_times": {"relaxation_and_ground_state": ["The learned potential PET-OMat, first guess at the structure, which DFT may not use (4 atoms): 10 s on 4 vCPUs (AMD EPYC).", "r²SCAN single point, 10 runs: from 7 s (4 atoms, 120 k-points, spin-polarised) to 71 s (8 atoms, 210 k-points, spin-polarised, light settings) on 4 vCPUs, summing to 3.4 min.", "r²SCAN single point (8 atoms, 270 k-points, spin-polarised, light settings): 10 s on 16 vCPUs (AMD EPYC).", "r²SCAN relaxation, 2 runs (4 atoms, 6 steps): 71 s (480 k-points) and 1.9 min (2,352 k-points) on 4 vCPUs.", "r²SCAN single point with band energies (4 atoms, 480 k-points, bands at 375 k-points): 18 s on 4 vCPUs (Intel Xeon 6975P-C).", "Together these used 31 vCPU-minutes."]}}